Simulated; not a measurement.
{"series": "Ions by the loss of Cp from SiCpX, in the gas", "what_changes": "the ligand X", "about": "These values are gathered from the members' own records, and the series may have further members that aren't given here. A pair of members is compared in the methods that have both. The methods disagree on it if two put it in opposite orders, each by more than any stated margin, and it's otherwise too close to tell if one is within that margin. Signs are counted likewise. A percentage is null where the mean size is within the margin. Agreement between methods doesn't show that they're right.", "quantities": [{"quantity": "the threshold at 0 K of dissociative attachment, with the electron on what is lost, in eV", "methods_and_checks": ["A threshold is the least energy that an electron has to bring for the parts at rest, with no barrier or resonance calculated, and a negative one means that the step gives out energy. Single points in PySCF, in a triple-zeta basis with diffuse functions (quadruple zeta for CCSD(T)), on ωB97X-D3(BJ) structures, with a shared spin–orbit shift and, unless the value is vertical, zero-point energy. A member may never have been made. Each ion has the lowest form that any start reached. Other isomers weren't searched for, and may lie lower. Thresholds of attachment aren't checked against measurements."], "members": [{"member": "e⁻ + SiCpH → SiH + Cp⁻ (X = H)", "ωB97M-V": 1.35, "PBE0-D3(BJ)": 1.39, "r²SCAN-D4": 1.33, "B2GP-PLYP-D3(BJ)": 1.29, "CCSD(T)": 1.26}, {"member": "e⁻ + SiCpMe → SiMe + Cp⁻ (X = Me)", "ωB97M-V": 1.28, "PBE0-D3(BJ)": 1.29, "r²SCAN-D4": 1.23, "B2GP-PLYP-D3(BJ)": 1.23, "CCSD(T)": 1.21}, {"member": "e⁻ + SiCpF → SiF + Cp⁻ (X = F)", "ωB97M-V": 1.57, "PBE0-D3(BJ)": 1.57, "r²SCAN-D4": 1.51, "B2GP-PLYP-D3(BJ)": 1.47, "CCSD(T)": 1.45}, {"member": "e⁻ + SiCpCl → SiCl + Cp⁻ (X = Cl)", "ωB97M-V": 1.45, "PBE0-D3(BJ)": 1.46, "r²SCAN-D4": 1.38, "B2GP-PLYP-D3(BJ)": 1.39, "CCSD(T)": 1.35}], "agreement": {"margin": 0.05, "all methods": {"on_each_member's_sign": {"agree": 4, "disagree": 0}, "on_each_pair's_order": {"agree": 4, "disagree": 0, "too_close_to_tell": 2}}, "PBE0-D3(BJ) against ωB97M-V": {"on_each_member's_sign": {"agree": 4, "disagree": 0}, "on_each_pair's_order": {"agree": 6, "disagree": 0}, "mean_difference": 0.015, "mean_absolute_difference_as_percent_of_the_mean_size": 1.1, "mean_absolute_difference_in_changes_between_members_as_percent_of_their_mean_size": 12.4}, "r²SCAN-D4 against ωB97M-V": {"on_each_member's_sign": {"agree": 4, "disagree": 0}, "on_each_pair's_order": {"agree": 5, "disagree": 0, "too_close_to_tell": 1}, "mean_difference": -0.05, "mean_absolute_difference_as_percent_of_the_mean_size": 3.5, "mean_absolute_difference_in_changes_between_members_as_percent_of_their_mean_size": 16.5}, "B2GP-PLYP-D3(BJ) against ωB97M-V": {"on_each_member's_sign": {"agree": 4, "disagree": 0}, "on_each_pair's_order": {"agree": 6, "disagree": 0}, "mean_difference": -0.0675, "mean_absolute_difference_as_percent_of_the_mean_size": 4.8, "mean_absolute_difference_in_changes_between_members_as_percent_of_their_mean_size": 15.5}, "CCSD(T) against ωB97M-V": {"on_each_member's_sign": {"agree": 4, "disagree": 0}, "on_each_pair's_order": {"agree": 5, "disagree": 0, "too_close_to_tell": 1}, "mean_difference": -0.095, "mean_absolute_difference_as_percent_of_the_mean_size": 6.7, "mean_absolute_difference_in_changes_between_members_as_percent_of_their_mean_size": 16.5}}}, {"quantity": "the threshold at 0 K of dissociative ionisation, in eV", "methods_and_checks": ["A threshold is the least energy that an electron has to bring for the parts at rest, with no barrier or resonance calculated, and a negative one means that the step gives out energy. Single points in PySCF, in a triple-zeta basis with diffuse functions (quadruple zeta for CCSD(T)), on ωB97X-D3(BJ) structures, with a shared spin–orbit shift and, unless the value is vertical, zero-point energy. A member may never have been made. Each ion has the lowest form that any start reached. Other isomers weren't searched for, and may lie lower. The check that follows covers only the members that are marked as within it. On 16 measured thresholds of dissociative ionisation (of halomethanes, three hydrides and three carbonyls), ωB97M-V is off by a mean of 0.25 eV (2.1%), which passes the limit of 3% that was set beforehand, as do its trends."], "members": [{"member": "e⁻ + SiCpH → SiH⁺ + Cp + 2 e⁻ (X = H)", "ωB97M-V": 10.86, "PBE0-D3(BJ)": 11.2, "r²SCAN-D4": 11.22, "B2GP-PLYP-D3(BJ)": 11.0, "CCSD(T)": 10.99}, {"member": "e⁻ + SiCpMe → SiMe⁺ + Cp + 2 e⁻ (X = Me)", "ωB97M-V": 9.85, "PBE0-D3(BJ)": 10.12, "r²SCAN-D4": 10.09, "B2GP-PLYP-D3(BJ)": 10.01, "CCSD(T)": 10.03}, {"member": "e⁻ + SiCpF → SiF⁺ + Cp + 2 e⁻ (X = F)", "ωB97M-V": 10.51, "PBE0-D3(BJ)": 10.83, "r²SCAN-D4": 10.77, "B2GP-PLYP-D3(BJ)": 10.64, "CCSD(T)": 10.62}, {"member": "e⁻ + SiCpCl → SiCl⁺ + Cp + 2 e⁻ (X = Cl)", "ωB97M-V": 10.35, "PBE0-D3(BJ)": 10.64, "r²SCAN-D4": 10.55, "B2GP-PLYP-D3(BJ)": 10.5, "CCSD(T)": 10.46}], "agreement": {"margin": 0.05, "all methods": {"on_each_member's_sign": {"agree": 4, "disagree": 0}, "on_each_pair's_order": {"agree": 6, "disagree": 0}}, "PBE0-D3(BJ) against ωB97M-V": {"on_each_member's_sign": {"agree": 4, "disagree": 0}, "on_each_pair's_order": {"agree": 6, "disagree": 0}, "mean_difference": 0.305, "mean_absolute_difference_as_percent_of_the_mean_size": 2.9, "mean_absolute_difference_in_changes_between_members_as_percent_of_their_mean_size": 7.5}, "r²SCAN-D4 against ωB97M-V": {"on_each_member's_sign": {"agree": 4, "disagree": 0}, "on_each_pair's_order": {"agree": 6, "disagree": 0}, "mean_difference": 0.265, "mean_absolute_difference_as_percent_of_the_mean_size": 2.5, "mean_absolute_difference_in_changes_between_members_as_percent_of_their_mean_size": 15.7}, "B2GP-PLYP-D3(BJ) against ωB97M-V": {"on_each_member's_sign": {"agree": 4, "disagree": 0}, "on_each_pair's_order": {"agree": 6, "disagree": 0}, "mean_difference": 0.145, "mean_absolute_difference_as_percent_of_the_mean_size": 1.4, "mean_absolute_difference_in_changes_between_members_as_percent_of_their_mean_size": 3.1}, "CCSD(T) against ωB97M-V": {"on_each_member's_sign": {"agree": 4, "disagree": 0}, "on_each_pair's_order": {"agree": 6, "disagree": 0}, "mean_difference": 0.133, "mean_absolute_difference_as_percent_of_the_mean_size": 1.3, "mean_absolute_difference_in_changes_between_members_as_percent_of_their_mean_size": 7.2}}}, {"quantity": "the threshold at 0 K of dissociative attachment, with the electron on what remains, in eV", "methods_and_checks": ["A threshold is the least energy that an electron has to bring for the parts at rest, with no barrier or resonance calculated, and a negative one means that the step gives out energy. Single points in PySCF, in a triple-zeta basis with diffuse functions (quadruple zeta for CCSD(T)), on ωB97X-D3(BJ) structures, with a shared spin–orbit shift and, unless the value is vertical, zero-point energy. A member may never have been made. Each ion has the lowest form that any start reached. Other isomers weren't searched for, and may lie lower. Thresholds of attachment aren't checked against measurements."], "members": [{"member": "e⁻ + SiCpH → SiH⁻ + Cp (X = H)", "ωB97M-V": 2.0, "PBE0-D3(BJ)": 1.78, "r²SCAN-D4": 1.55, "B2GP-PLYP-D3(BJ)": 1.99, "CCSD(T)": 1.83}, {"member": "e⁻ + SiCpMe → SiMe⁻ + Cp (X = Me)", "ωB97M-V": 2.36, "PBE0-D3(BJ)": 2.13, "r²SCAN-D4": 1.92, "B2GP-PLYP-D3(BJ)": 2.31, "CCSD(T)": 2.18}, {"member": "e⁻ + SiCpF → SiF⁻ + Cp (X = F)", "ωB97M-V": 2.61, "PBE0-D3(BJ)": 2.36, "r²SCAN-D4": 2.17, "B2GP-PLYP-D3(BJ)": 2.54, "CCSD(T)": 2.44}, {"member": "e⁻ + SiCpCl → SiCl⁻ + Cp (X = Cl)", "ωB97M-V": 2.12, "PBE0-D3(BJ)": 1.89, "r²SCAN-D4": 1.7, "B2GP-PLYP-D3(BJ)": 2.06, "CCSD(T)": 1.93}], "agreement": {"margin": 0.05, "all methods": {"on_each_member's_sign": {"agree": 4, "disagree": 0}, "on_each_pair's_order": {"agree": 6, "disagree": 0}}, "PBE0-D3(BJ) against ωB97M-V": {"on_each_member's_sign": {"agree": 4, "disagree": 0}, "on_each_pair's_order": {"agree": 6, "disagree": 0}, "mean_difference": -0.233, "mean_absolute_difference_as_percent_of_the_mean_size": 10.2, "mean_absolute_difference_in_changes_between_members_as_percent_of_their_mean_size": 4.3}, "r²SCAN-D4 against ωB97M-V": {"on_each_member's_sign": {"agree": 4, "disagree": 0}, "on_each_pair's_order": {"agree": 6, "disagree": 0}, "mean_difference": -0.438, "mean_absolute_difference_as_percent_of_the_mean_size": 19.3, "mean_absolute_difference_in_changes_between_members_as_percent_of_their_mean_size": 4.3}, "B2GP-PLYP-D3(BJ) against ωB97M-V": {"on_each_member's_sign": {"agree": 4, "disagree": 0}, "on_each_pair's_order": {"agree": 6, "disagree": 0}, "mean_difference": -0.0475, "mean_absolute_difference_as_percent_of_the_mean_size": 2.1, "mean_absolute_difference_in_changes_between_members_as_percent_of_their_mean_size": 9.2}, "CCSD(T) against ωB97M-V": {"on_each_member's_sign": {"agree": 4, "disagree": 0}, "on_each_pair's_order": {"agree": 6, "disagree": 0}, "mean_difference": -0.177, "mean_absolute_difference_as_percent_of_the_mean_size": 7.8, "mean_absolute_difference_in_changes_between_members_as_percent_of_their_mean_size": 3.4}}}]}